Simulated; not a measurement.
{"formula": "Ti3GaC", "space_group": "C2/m", "property": "Bader charges", "method": {"name": "r²SCAN, with Bader's analysis of the density", "program": "our DFT code", "known_error": "In our tests on over 100 crystals, our DFT code's and VASP's mean charges of an element differed by 0.01 e in the median, and by about 0.3 e at most, in perchlorates, where our DFT code's match a calculation with all the electrons."}, "notes": ["Sites are numbered by element in the order of the structure's list, and are given only where an element's atoms differ by 0.05 e or more.", "A Bader charge is not an oxidation state: in a salt it's usually smaller, and in an alloy it also counts how the atoms share the space.", "Our own script averages the atoms' charges, and gives any maximum of the density on a bond between two like atoms of a non-metal or metalloid to those atoms.", "Electrons between the atoms, as in an electride, count as an atom's unless the density has a maximum there."], "caution": "The crystal's structure or ground state is in some doubt; see the notes after the results.", "values": {"mean_charges_e": {"Ti": 1.15, "Ga": -1.3, "C": -2.14}, "charges_of_unlike_sites_e": {"Ti1": 1.06, "Ti2": 1.09, "Ti3": 1.29}, "mean_basin_volumes_Å3": {"Ti": 12.1, "Ga": 21.5, "C": 13.4}}, "structure": {"cell": {"a": 10.648, "b": 3.112, "c": 8.849, "beta": 104.41}, "sites": [["Ti", "4i", 0.1042, 0, 0.1673], ["Ti", "4i", 0.1864, 0, 0.612], ["Ti", "4i", 0.3513, 0, 0.0972], ["Ga", "4i", 0.464, 0, 0.6223], ["C", "4i", 0.269, 0, 0.8536]], "relaxed_in": "r²SCAN", "starting_structure": "a calculated one from the Alexandria database"}, "ground_state": {"method": "r²SCAN", "program": "our DFT code", "energy_above_hull_meV_per_atom": 78, "magnetic_order": "none"}, "notes_on_the_results": {"notes": ["The remaining notes are on the crystal's structure and ground state.", "The crystal lies 78 meV per atom above another structure of this formula, one from OQMD in space group Cmcm."]}, "run_times": {"this_property": ["Our DFT code, r²SCAN single point with Bader charges (10 atoms, 750 k-points): 21 s on 16 vCPUs (Intel Xeon)."]}}